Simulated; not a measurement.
{"formula": "Ni3P", "space_group": "I-4", "property": "relaxed structure and ground state", "method": {"name": "B3LYP", "program": "dft", "in_general": "The crystal is relaxed with density functional theory in a plane-wave PAW code, using B3LYP, a hybrid functional that was fitted to molecules, with a fifth of exact exchange, with spin. DFT starts from a learned potential's guess (PET-MAD or PET-OMat) where that lies near the starting structure, and from the starting structure too where the guess goes far. A few collinear magnetic orders are tried wherever a moment survives, and the relaxation keeps the starting symmetry unless such an order lowers it. All this is at 0 K, for perfectly ordered crystals, without zero-point energy, spin–orbit coupling, a Hubbard U or long-range dispersion forces. Here r²SCAN relaxes each crystal first and searches its magnetic orders. B3LYP then relaxes it again on a coarser k-mesh, and its energy is corrected to the usual mesh by the change that r²SCAN shows between the two. In HSE06, where we tested it, that leaves an error of about 2 meV per atom in an insulator, and up to 20 in a metal. Where both functionals give a crystal no moments and a gap of over 0.15 eV, and r²SCAN shows that the coarser mesh displaces its structure, that is corrected in the same way.", "caveats": ["Elemental Ni's magnetic order and energy are in doubt, since its d orbitals have several states. In our tests in HSE06, a ferromagnet of lower symmetry lay 0.05 eV per atom below the cubic one that was compared."]}, "notes": ["B3LYP began from r²SCAN's result, and ran on a coarser k-mesh. Its energy is corrected to the usual mesh by the change that r²SCAN shows between the two, which in a metal leaves it uncertain by 5 to 20 meV per atom.", "Elemental Ni's magnetic order and energy are in doubt, since its d orbitals have several states. In our tests in HSE06, a ferromagnet of lower symmetry lay 0.05 eV per atom below the cubic one that was compared."], "structure": {"cell": {"a": 8.994, "c": 4.382}, "sites": [["Ni", "8g", 0.032, 0.134, 0.229], ["Ni", "8g", 0.0775, 0.6124, 0.0072], ["Ni", "8g", 0.1678, 0.7196, 0.4953], ["P", "8g", 0.0473, 0.2172, 0.7308]], "relaxed_in": "B3LYP", "starting_structure": "a measured one from the Crystallography Open Database", "before_relaxation": {"space_group": "I-4", "cell": {"a": 8.95, "c": 4.385}, "sites": [["Ni", "8g", 0.031, 0.1349, 0.222], ["Ni", "8g", 0.0783, 0.6132, 0.002], ["Ni", "8g", 0.1677, 0.7201, 0.5], ["P", "8g", 0.0458, 0.2131, 0.73]]}}, "values": {"volume_Å3_per_atom": 11.08, "density_g_per_cm3": 7.76, "formation_energy_eV_per_atom": -0.351, "band_gap_eV": 0.0, "magnetic_order": "none"}, "measured": ["Measured at an unlisted temperature: a = 8.950 Å and c = 4.385 Å (Skála and Drábek, Mineralogical Magazine, 2003; COD 9011823). The relaxed volume is 0.9% larger. In the measured cell, the relaxed fractional coordinates put every atom within 0.04 Å of its measured place."], "notes_on_the_results": {"notes": ["Relaxed Ni₃P: space group I-4, 16 atoms in the primitive cell, 11.08 Å³ per atom, 7.76 g/cm³", "Neighbours: Ni1 has 4 P at 2.31 to 2.38 Å and 10 Ni at 2.48 to 2.95 Å. Ni2 has 2 P at 2.20 and 2.25 Å and 12 Ni at 2.46 to 2.93 Å. Ni3 has 3 P (1 at 2.22, 1 at 2.26 and 1 at 2.36 Å) and 10 Ni at 2.48 to 2.83 Å. P has 9 Ni at 2.20 to 2.38 Å.", "Formation energy: −0.351 eV per atom, from ferromagnetic fcc Ni (space group Fm-3m) and black P (space group Cmce; measured enthalpies start from red P or else from white P, which lies higher).", "Magnetism: no moments. No lower state with moments came from a search in r²SCAN, or from a start with high spins in B3LYP.", "r²SCAN had relaxed the crystal to 10.63 Å³ per atom.", "Band gap (B3LYP): none, so it is a metal."]}, "run_times": {"this_calculation": ["r²SCAN single point, 10 runs (16 atoms): from 10 s (81 k-points) to 3.5 min (648 k-points) on 4 vCPUs, summing to 10 min.", "r²SCAN single point, 3 runs: from 13 s (16 atoms, 648 k-points) to 97 s (32 atoms, 96 k-points, spin-polarised, light settings) on 16 vCPUs, summing to 2.3 min.", "r²SCAN single point (32 atoms, 96 k-points, spin-polarised, light settings): 5 s on one H100 GPU.", "r²SCAN relaxation (16 atoms, 320 k-points, 5 steps): 30 s on 16 vCPUs (AMD EPYC).", "B3LYP single point (16 atoms, 81 k-points): 1.7 min on 16 vCPUs (AMD EPYC).", "B3LYP single point, 2 runs (16 atoms, 81 k-points, spin-polarised): 3.6 to 7.2 min each on 32 vCPUs (AMD EPYC).", "B3LYP relaxation (16 atoms, 81 k-points, 5 steps): 9.0 min on 16 vCPUs (Intel Xeon).", "Together these used 10 vCPU-hours and 5 s of an H100."]}}